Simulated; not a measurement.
{"material": "amorphous SiO₂/largely crystalline HfO₂ with an oxide layer of 75% Mo and 25% Tc", "family": "dipole layers between amorphous silica and largely crystalline hafnia", "design": {"dopant": "Tc", "codopant": "Mo", "share": 75}, "added_cations_1e14_per_cm2": {"Mo": 5.44, "Tc": 1.81}, "method": "Learned potentials made this structure. NEP89 quenched the two films, and PET-MAD relaxed them, and then, with every mass set to 25 u, melted the middle of the stack at 5000 K, held it at 3200 K for 4.5 ps, cooled it to 1400 K in 9 ps and then to 100 K, and relaxed it. r²SCAN at 500 eV (PAW, Γ point, dipole correction) then relaxed it for up to 12 steps, towards 0.12 eV/Å. Atoms tagged 0 stayed where the potentials put them, and those tagged 2 moved as one body. The undoped stacks' and crystalline oxides' values were calculated beforehand in the DFT code, with the same PAW files. A threshold shift is the vacuum step of a blank, which is the same stack with a layer of HfO₂, less this stack's. In trials with Tc alone, no chain of bonds joined the silica to the hafnia in 8 of 11 cells. The shift of such a cell is that of two separate faces with the oxide between them, and not of a bonded gate stack.", "check_against_measurements": "This method missed its check: for six elements, differences between mean shifts were 0.32 V off, where 0.25 was allowed and predicting no change gives 0.44. That supports a large change's direction, and not its size. The other quantities are unchecked. No measured shift was compared for Mo. No measured shift was compared for Tc.", "limits": "There is no silicon channel, gate metal or fixed charge, and the layer was put at the interface by hand. The potentials have no explicit long-range electrostatics. PET-MAD's energies favour large dipoles more than r²SCAN's do, so it probably exaggerates differences between layers. The slab's free faces can set its gap. The melt's height is fixed by an assumed volume for each oxide, which the added thickness mostly repeats.", "note": "This is one small glass. Its step scatters from glass to glass by 0.6 to 1.2 V, depending on the layer, so only the mean of many is a prediction. A state's shares are as the DFT code divides it among the atoms, and another division would give other shares.", "zero_of_the_shifts": "The blank only adds HfO₂ to HfO₂, which should shift nothing, yet its vacuum step lies 0.26 ± 0.05 V from that of the stack with no layer, for an unknown cause. So the zero of these shifts is unsure by about that much, and those from the blank were mostly more negative than the measured ones.", "r2SCAN": {"vacuum_step_hafnia_less_silica_eV": -0.286, "slab_gap_eV": 1.749, "highest_filled_state_shares": {"O": 0.95, "Si": 0.0, "Hf": 0.05, "Mo": 0.0, "Tc": 0.0}, "lowest_empty_state_shares": {"O": 0.48, "Si": 0.01, "Hf": 0.01, "Mo": 0.02, "Tc": 0.49}, "threshold_shift_V": -1.128, "largest_force_left_eV_per_angstrom": 0.127, "dopants": {"Mo": {"effective_coordination_number": 3.63, "oxygen_bond_angstrom": 1.768, "share_of_its_oxygens_on_Si": 0.14, "share_of_its_oxygens_on_Hf": 0.41}, "Tc": {"effective_coordination_number": 3.95, "oxygen_bond_angstrom": 1.734, "share_of_its_oxygens_on_Si": 0.33, "share_of_its_oxygens_on_Hf": 0.11}}, "Si_O_Si_bridges": 45, "oxygens_on_one_Si": 6, "O_O_bonds": 0}, "structure_from_the_learned_potentials": {"cell_angstrom": [10.5, 10.5, 31.0], "elements": "O O O O O Si Si O Si Si Si O Si Si O O O Si O Si Si O O Si Si Si O O O O O Si O O O O O O O O Si O O O Si O O O O O O O O Si O O O Si Si O Si Si Si O Si O Si O O O O O Hf O O O Hf O Hf O O O O O O O Hf O O O Hf Hf O O O O Hf O O O O O O Hf Hf O Hf O Hf O O Hf O O Hf Hf O O Hf O Hf O Hf O Hf O Hf O O Hf O Hf O O Hf O O O O O O O Hf Hf O O O O Mo O O O O Tc Tc Mo O O O O Mo O O O Mo O O O O O O O O Mo O O Mo", "tags": "101011000000111100101101001100010011001110100001010111001011010010110110211222221212112212212221212111111112222111222112211211122212121221211211111111111111111111111111111111111", "positions_angstrom": [[9.54, 7.267, 9.827], [6.463, 9.793, 5.128], [8.467, 6.232, 12.0], [7.145, 3.904, 5.509], [6.459, 4.669, 12.304], [9.313, 0.768, 8.878], [5.062, 9.721, 5.966], [4.737, 3.018, 6.052], [2.286, 0.317, 6.046], [1.471, 7.931, 7.315], [6.609, 5.971, 8.401], [3.157, 4.156, 7.782], [1.07, 7.208, 12.302], [9.55, 5.986, 10.835], [1.262, 8.253, 8.887], [2.654, 6.938, 12.186], [5.326, 6.929, 8.027], [5.747, 4.28, 6.244], [0.46, 7.351, 13.755], [3.699, 2.698, 7.242], [0.058, 8.535, 9.919], [4.369, 5.283, 11.085], [3.79, 0.089, 5.41], [3.369, 6.494, 10.802], [8.681, 3.822, 6.077], [6.807, 9.943, 8.396], [9.842, 9.953, 9.651], [4.156, 7.832, 10.312], [4.597, 8.189, 5.856], [6.177, 4.528, 7.795], [0.676, 4.201, 8.421], [3.911, 2.226, 9.981], [8.748, 3.639, 7.697], [8.982, 10.395, 5.189], [0.454, 5.879, 11.601], [6.827, 5.912, 9.97], [1.889, 9.407, 6.758], [8.011, 6.479, 7.681], [9.799, 2.135, 9.597], [7.671, 0.738, 8.87], [2.164, 4.404, 9.02], [4.516, 2.015, 8.461], [4.311, 3.983, 16.012], [9.978, 0.842, 7.405], [9.97, 1.032, 5.789], [5.452, 10.163, 7.505], [8.366, 7.775, 5.366], [2.602, 3.204, 10.035], [2.732, 6.909, 7.063], [4.155, 3.858, 13.305], [0.962, 0.732, 5.182], [0.648, 8.514, 11.425], [5.035, 2.768, 11.018], [0.152, 7.298, 15.315], [9.45, 2.54, 5.43], [2.49, 1.681, 6.919], [6.182, 7.42, 11.922], [7.912, 9.303, 5.707], [5.517, 8.482, 10.911], [6.441, 9.071, 9.72], [9.066, 6.73, 6.421], [6.934, 6.034, 11.588], [4.341, 6.862, 6.717], [4.889, 5.607, 5.812], [4.985, 4.09, 11.98], [9.337, 5.275, 5.739], [9.75, 3.622, 8.952], [5.187, 9.717, 11.946], [0.046, 7.358, 6.751], [2.384, 5.869, 9.666], [9.225, 4.602, 10.102], [7.828, 9.237, 7.341], [9.582, 9.436, 24.332], [1.483, 5.9, 21.939], [4.008, 1.4, 13.547], [0.195, 0.687, 24.052], [6.914, 7.686, 25.423], [5.762, 2.436, 25.862], [4.323, 2.434, 24.342], [2.954, 9.428, 25.804], [9.334, 9.449, 22.189], [0.51, 5.937, 25.868], [9.218, 4.226, 20.403], [5.763, 5.94, 25.862], [0.456, 5.724, 18.492], [9.314, 2.31, 22.176], [6.914, 4.187, 25.428], [2.953, 5.931, 25.816], [4.057, 9.336, 22.211], [0.196, 4.185, 24.055], [9.579, 2.437, 24.335], [2.635, 7.672, 21.73], [2.917, 0.685, 23.857], [5.442, 4.184, 24.046], [2.954, 2.427, 25.821], [9.817, 8.572, 15.904], [9.581, 5.937, 24.331], [4.094, 2.633, 21.95], [0.51, 2.434, 25.872], [6.734, 9.46, 22.043], [3.555, 4.802, 19.834], [4.092, 0.627, 20.405], [7.099, 5.845, 15.348], [5.45, 2.247, 20.189], [10.438, 5.998, 20.558], [1.87, 3.797, 14.787], [0.116, 9.374, 20.534], [5.444, 7.683, 24.037], [4.325, 5.933, 24.342], [2.92, 7.672, 23.856], [8.201, 2.44, 25.8], [7.888, 7.694, 21.744], [2.921, 6.42, 17.722], [4.061, 5.925, 22.158], [1.662, 7.682, 25.441], [1.661, 4.182, 25.448], [8.17, 4.186, 23.843], [1.236, 7.694, 20.223], [5.308, 6.052, 20.459], [8.17, 0.691, 23.843], [6.911, 0.687, 25.425], [9.257, 5.999, 22.242], [2.615, 0.73, 21.739], [8.201, 9.437, 25.793], [2.693, 4.199, 21.72], [1.53, 2.488, 22.007], [7.881, 0.594, 21.792], [2.918, 4.174, 23.864], [0.511, 9.434, 25.869], [4.327, 9.433, 24.334], [6.482, 7.741, 20.255], [1.663, 0.682, 25.443], [1.166, 0.706, 20.252], [0.198, 7.687, 24.047], [7.75, 4.181, 21.732], [5.762, 9.436, 25.855], [8.202, 5.94, 25.795], [1.548, 9.442, 22.0], [8.172, 7.684, 23.84], [9.257, 7.692, 20.262], [9.129, 0.521, 20.178], [5.44, 0.686, 24.04], [0.013, 2.434, 20.53], [5.268, 9.387, 20.526], [6.768, 5.962, 21.961], [3.322, 0.838, 10.657], [9.977, 5.883, 15.681], [4.861, 9.375, 18.316], [3.402, 3.109, 14.894], [2.66, 9.588, 17.21], [5.488, 6.5, 18.274], [6.793, 2.309, 21.788], [4.698, 7.799, 16.008], [8.348, 5.155, 16.232], [0.845, 9.44, 16.751], [3.694, 0.188, 12.367], [8.103, 0.314, 17.23], [1.263, 4.072, 20.138], [0.71, 0.33, 15.856], [4.533, 1.773, 18.226], [4.355, 7.661, 17.64], [0.136, 9.556, 18.313], [2.037, 3.647, 17.487], [2.45, 9.75, 12.98], [4.143, 0.503, 17.081], [6.108, 4.206, 20.347], [1.535, 7.773, 16.064], [8.093, 5.465, 17.862], [8.358, 3.495, 15.979], [9.755, 2.248, 18.523], [6.964, 2.563, 18.602], [3.067, 1.48, 15.952], [5.444, 0.294, 16.046], [2.078, 4.974, 18.507], [6.64, 0.5, 19.966], [3.943, 7.73, 20.163], [8.214, 1.32, 18.574]]}, "structure_after_r2SCAN": {"cell_angstrom": [10.5, 10.5, 31.0], "elements": "O O O O O Si Si O Si Si Si O Si Si O O O Si O Si Si O O Si Si Si O O O O O Si O O O O O O O O Si O O O Si O O O O O O O O Si O O O Si Si O Si Si Si O Si O Si O O O O O Hf O O O Hf O Hf O O O O O O O Hf O O O Hf Hf O O O O Hf O O O O O O Hf Hf O Hf O Hf O O Hf O O Hf Hf O O Hf O Hf O Hf O Hf O Hf O O Hf O Hf O O Hf O O O O O O O Hf Hf O O O O Mo O O O O Tc Tc Mo O O O O Mo O O O Mo O O O O O O O O Mo O O Mo", "tags": "101011000000111100101101001100010011001110100001010111001011010010110110211222221212112212212221212111111112222111222112211211122212121221211211111111111111111111111111111111111", "positions_angstrom": [[9.568, 7.307, 9.946], [6.463, 9.793, 5.128], [8.412, 6.195, 12.046], [7.145, 3.904, 5.509], [6.367, 4.687, 12.345], [9.312, 0.787, 8.883], [5.062, 9.721, 5.966], [4.737, 3.018, 6.052], [2.286, 0.317, 6.046], [1.471, 7.931, 7.315], [6.609, 5.971, 8.401], [3.157, 4.156, 7.782], [1.151, 7.366, 12.413], [9.58, 6.03, 10.961], [1.25, 8.263, 8.884], [2.704, 6.993, 12.176], [5.326, 6.929, 8.027], [5.747, 4.28, 6.244], [0.783, 7.69, 13.923], [3.699, 2.698, 7.242], [0.087, 8.574, 9.959], [4.359, 5.313, 11.001], [3.79, 0.089, 5.41], [3.349, 6.528, 10.774], [8.681, 3.822, 6.077], [6.807, 9.943, 8.396], [9.855, 9.979, 9.657], [4.135, 7.867, 10.264], [4.597, 8.189, 5.856], [6.177, 4.528, 7.795], [0.676, 4.201, 8.421], [3.912, 2.243, 9.981], [8.748, 3.639, 7.697], [8.982, 10.395, 5.189], [0.414, 6.026, 11.852], [6.849, 5.864, 9.965], [1.889, 9.407, 6.758], [8.011, 6.479, 7.681], [9.775, 2.162, 9.598], [7.669, 0.741, 8.861], [2.158, 4.411, 9.019], [4.516, 2.015, 8.461], [4.694, 4.277, 15.76], [9.978, 0.842, 7.405], [9.97, 1.032, 5.789], [5.452, 10.163, 7.505], [8.366, 7.775, 5.366], [2.597, 3.21, 10.031], [2.732, 6.909, 7.063], [3.946, 3.842, 13.17], [0.962, 0.732, 5.182], [0.726, 8.608, 11.445], [5.056, 2.815, 10.971], [0.854, 7.711, 15.529], [9.45, 2.54, 5.43], [2.49, 1.681, 6.919], [6.145, 7.402, 11.881], [7.912, 9.303, 5.707], [5.501, 8.486, 10.888], [6.448, 9.06, 9.707], [9.066, 6.73, 6.421], [6.898, 6.008, 11.589], [4.341, 6.862, 6.717], [4.889, 5.607, 5.812], [4.907, 4.12, 11.949], [9.337, 5.275, 5.739], [9.747, 3.657, 8.97], [5.231, 9.722, 11.931], [0.046, 7.358, 6.751], [2.313, 5.879, 9.687], [9.344, 4.655, 10.159], [7.828, 9.237, 7.341], [10.313, 9.902, 24.748], [2.217, 6.341, 22.348], [4.23, 1.406, 13.611], [0.926, 1.152, 24.468], [7.644, 8.152, 25.838], [6.493, 2.902, 26.278], [5.054, 2.9, 24.758], [3.685, 9.894, 26.22], [10.074, 9.914, 22.597], [1.241, 6.403, 26.284], [9.975, 4.685, 20.827], [6.494, 6.406, 26.278], [1.191, 6.124, 18.907], [10.047, 2.764, 22.582], [7.645, 4.653, 25.844], [3.684, 6.397, 26.232], [4.791, 9.804, 22.616], [0.926, 4.65, 24.471], [10.31, 2.902, 24.75], [3.383, 8.129, 22.145], [3.648, 1.151, 24.273], [6.173, 4.65, 24.462], [3.684, 2.893, 26.237], [10.57, 8.956, 16.255], [10.312, 6.402, 24.746], [4.837, 3.11, 22.356], [1.241, 2.9, 26.288], [7.466, 9.934, 22.458], [4.296, 5.29, 20.221], [4.868, 1.11, 20.826], [7.968, 6.109, 15.646], [6.222, 2.72, 20.584], [11.18, 6.461, 20.979], [2.114, 3.68, 15.181], [0.873, 9.831, 20.944], [6.175, 8.148, 24.452], [5.056, 6.398, 24.757], [3.651, 8.138, 24.272], [8.932, 2.906, 26.216], [8.628, 8.162, 22.16], [3.604, 6.968, 18.123], [4.797, 6.396, 22.561], [2.393, 8.148, 25.857], [2.391, 4.647, 25.864], [8.901, 4.652, 24.259], [1.989, 8.141, 20.646], [6.06, 6.518, 20.875], [8.901, 1.156, 24.258], [7.642, 1.153, 25.841], [9.984, 6.456, 22.649], [3.364, 1.198, 22.149], [8.932, 9.903, 26.208], [3.437, 4.654, 22.135], [2.266, 2.943, 22.434], [8.638, 1.052, 22.207], [3.648, 4.64, 24.28], [1.242, 9.9, 26.285], [5.058, 9.899, 24.75], [7.231, 8.216, 20.661], [2.393, 1.148, 25.859], [1.927, 1.165, 20.654], [0.929, 8.153, 24.463], [8.5, 4.653, 22.152], [6.493, 9.902, 26.271], [8.933, 6.406, 26.21], [2.291, 9.906, 22.405], [8.903, 8.15, 24.256], [10.006, 8.148, 20.685], [9.884, 0.966, 20.579], [6.171, 1.152, 24.456], [0.764, 2.892, 20.948], [6.012, 9.859, 20.954], [7.503, 6.432, 22.374], [3.346, 0.878, 10.703], [10.81, 6.275, 16.047], [5.527, 9.876, 18.694], [3.699, 3.174, 14.979], [3.382, 9.898, 17.479], [6.208, 6.949, 18.684], [7.536, 2.765, 22.168], [5.472, 8.25, 16.423], [9.206, 5.498, 16.6], [1.602, 9.796, 17.088], [3.796, 0.251, 12.407], [8.931, 0.751, 17.646], [2.043, 4.488, 20.526], [1.391, 0.764, 16.353], [5.134, 2.221, 18.597], [5.077, 8.104, 18.043], [0.947, 9.845, 18.68], [2.895, 4.169, 17.828], [2.534, 9.854, 13.037], [4.961, 0.919, 17.461], [6.874, 4.676, 20.74], [2.296, 8.219, 16.085], [8.887, 5.871, 18.202], [9.277, 3.833, 16.408], [10.472, 2.721, 18.954], [7.645, 2.974, 18.933], [3.818, 1.676, 16.203], [6.359, 0.887, 16.549], [2.837, 5.441, 18.912], [7.407, 0.954, 20.351], [4.696, 8.211, 20.564], [8.95, 1.769, 18.982]]}, "run_times": ["melt and quench of 2 cells with the learned potential PET-MAD, 64 runs (177 atoms): 2,484 to 8,202 s each on 4 vCPUs (AMD EPYC, Intel Xeon).", "r²SCAN relaxation, 128 runs (177 atoms): 149 to 1,150 s each on 16 vCPUs (AMD EPYC, Intel Xeon).", "HSE06 single point, 4 runs (177 atoms): 838 to 1,922 s each on 16 vCPUs (AMD EPYC, Intel Xeon)."]}